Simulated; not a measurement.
{"fragment": "Rh(cyclo[CCHCHCHCH])(C2H4)2", "formula": "RhC9H12", "face": "Rh(100)", "about": "Part of a network of reactions for the thermal atomic layer deposition of Rh on itself. The slab was cut from the crystal at rev-vdW-DF2's lattice (a = 3.811 Å), and is 7.6 Å thick, with its lowest 60% of atoms held. In rev-vdW-DF2 its surface energy is 14% above that of the lowest face that was tried, (111). In rev-vdW-DF2's tests of this slab with Cl, CO and an adatom, a finer k-mesh than the energies' moved an energy of adsorption by up to 0.01 eV (0.6%), a wider cell (where the site was the same) by 0.007 eV (0.4%), and more held layers by 0.02 eV (1.1%), where the percentages are of those energies' mean size.", "method": "Plane-wave PAW DFT. rev-vdW-DF2 made the structures and vibrations, from starts that learned potentials proposed, and r²SCAN+rVV10, optB88-vdW and RPBE are single points on those structures. optB88-vdW is close kin to rev-vdW-DF2, so their agreement shows little, and RPBE has no dispersion, so it binds large fragments too weakly. A star marks what is adsorbed. Each fragment is alone in its cell on a clean face, where a film that grows is crowded and rough. Energies are electronic, with no zero-point energy unless they say so. The slab is Rh125, with its lowest 75 atoms held, in a cell of 1.82 nm² by 25 Å, with a dipole correction. Its k-mesh is 2×2 shifted for structures and 3×3 shifted for energies, which are extrapolated from a Gaussian smearing of 0.2 eV. Each energy had a search for lower electronic states. rev-vdW-DF2's also tested for a magnet, and the other methods have spin only where it found one. Free molecules and solids were relaxed in rev-vdW-DF2 too, in cells and meshes of their own, and each method has one cutoff for them and the slab. Atoms count as bonded within 1.22 times the sum of their covalent radii plus 0.1 Å, and hollows of different stacking aren't told apart. Wavenumbers are with the slab held still, so by the reduced mass the stretch of a bond to one of its atoms is too low, by up to about half where that atom is much the lighter.", "search": "The learned potential PET-MAD relaxed 112 starts, which were made by docking it at random sites. It then tried 96 changes to the lowest. Another learned potential relaxed 144 more starts. DFT relaxed 4 of the proposed structures.", "known_errors": ["Against 9 binding energies of H, O and small molecules on Ru, Rh and Ir, derived from measurements, the mean absolute error was 0.33 eV (29% of the mean size) in rev-vdW-DF2, 0.49 (43%) in r²SCAN+rVV10, 0.33 (29%) in optB88-vdW and 0.29 (25%) in RPBE. In rev-vdW-DF2, all of them were too strong. RPBE's error is mostly that of NH₃ and two alkanes, which it binds too weakly or not at all. In rev-vdW-DF2, 7 differences between them of over 0.2 eV (0.61 on average) were 25% off, and 100% had the right sign. So rev-vdW-DF2 missed our pass mark (0.2 eV and 25%, with differences under 50% off and 85% right in sign). Trends between faces are barely tested. No measured case had a halogen, a precursor or a large ligand, or was on Mo or a compound.", "In all 26 whole reactions that were checked against tabulated enthalpies (of metal halides, carbonyls and RuO₄), all four methods put the way from the gaseous precursor to the film too far uphill, by a mean 1.6 to 1.9 eV a molecule (47% to 57% of the mean size). Their spread doesn't show this error, and how it's shared among the steps is unknown.", "A random 75 early fragments were searched again, about three times as hard and from another seed. In rev-vdW-DF2 that found a state over 0.1 eV lower (3% of a mean formation energy) in 6 of them, by at most 0.8 eV. The larger ones among them had had about 50 to 65 starts on PET-MAD, where later ones have 112."], "first_starts_that_became_something_else_on_PET-MAD": {"Rh(cyclo[CCHCHCHCH])(CH2CH)(C2H4)* + H*": 9, "Rh(cyclo[CCHCHCHCH])(C2H4)* + C2H4*": 8, "Rh(cyclo[CCCHCHCH])(C2H4)2* + H*": 3, "Rh(cyclo[CCCHCHCH])(CH2CH)(C2H4)* + 2 H*": 1, "others": 3}, "formation_energy_eV": {"reaction": "Rh(solid) + 9 CH4(g) → Rh(cyclo[CCHCHCHCH])(C2H4)2* + 12 H2(g)", "rev-vdW-DF2": 6.88, "r²SCAN+rVV10": 7.47, "optB88-vdW": 6.95, "RPBE": 10.34, "range": "3.46 eV, 44% of their mean size (0.59 eV without RPBE)", "signs": "agree"}, "in_rev-vdW-DF2": {"bonded": "Rh to 4 Rh; C to 2 Rh; H to 1 Rh; C to 1 Rh (×5)", "bonds_to_the_slab_Å": {"Rh1–Rh(s)": [2.64, 2.64, 2.77, 2.86], "C8–Rh(s)": [2.11, 2.51], "H9–Rh(s)": [1.92], "C14–Rh(s)": [2.02], "C15–Rh(s)": [2.16], "C17–Rh(s)": [2.22], "C19–Rh(s)": [2.3], "C21–Rh(s)": [2.2]}, "own_bonds_Å": {"Rh1–C2": 2.16, "Rh1–C5": 2.18, "C2–C5": 1.4, "C8–H9": 1.16, "Rh1–C11": 2.14, "C8–C11": 1.47, "Rh1–C14": 2.12, "C14–C15": 1.49, "C15–C17": 1.48, "C17–C19": 1.46, "C14–C21": 1.48, "C19–C21": 1.44}, "bader_charge_e": -0.29, "bader_charges_e": {"Rh1": 0.31, "C2": -0.1, "C5": -0.1, "C8": -0.16, "C11": -0.1, "C14": -0.2, "C15": -0.11, "C17": -0.1, "C19": -0.09, "C21": -0.09}, "work_function_eV": {"clean": 5.37, "with_it": 4.61}, "d_band_centre_of_the_bonded_atoms_when_clean_eV": -1.69, "largest_move_of_a_slab_atom_Å": 0.13, "wavenumbers_cm-1": "72 75 80 85 103 115 131 152 188 199 216 240 280 348 352 387 415 430 453 510 567 601 640 679 723 740 750 763 797 804 853 883 914 920 926 935 936 942 983 1021 1045 1082 1131 1171 1184 1190 1213 1234 1299 1308 1314 1376 1410 1484 2338 2902 2974 3000 3010 3010 3013 3055 3071 3080 3105 3110", "poses_and_their_eV_above_it_on_the_structures_mesh": [["Rh to 4 Rh; C to 2 Rh; H to 1 Rh; C to 1 Rh (×5)", 0.0], ["Rh to 4 Rh; C to 2 Rh; H to 1 Rh; C to 1 Rh (×6)", 0.04], ["Rh to 4 Rh; C to 2 Rh (×4); H to 1 Rh; C to 1 Rh (×2)", 0.18], ["Rh to 4 Rh; C to 2 Rh (×5); H to 1 Rh (×2); C to 1 Rh (×2)", 0.28]], "structure_Å": "Rh1 0.00 0.00 1.94; C2 0.89 1.29 3.43; H3 1.24 2.20 2.92; H4 0.18 1.45 4.24; C5 1.65 0.11 3.36; H6 2.59 0.09 2.79; H7 1.55 -0.66 4.12; C8 -1.32 -2.67 1.94; H9 -1.11 -3.81 1.90; H10 -2.33 -2.54 2.34; C11 -0.25 -1.99 2.69; H12 -0.56 -1.61 3.68; H13 0.71 -2.52 2.73; C14 -1.62 1.37 1.89; C15 -1.65 2.85 1.96; H16 -0.86 3.40 2.50; C17 -3.06 3.27 2.08; H18 -3.33 4.19 2.61; C19 -3.87 2.07 2.18; H20 -4.88 2.06 2.60; C21 -3.01 0.92 2.08; H22 -3.28 -0.08 2.46; Rh(s) -1.27 -1.63 0.10; Rh(s) -1.30 1.09 -0.08; Rh(s) 1.43 -1.60 0.05; Rh(s) 1.45 1.09 0.02; Rh(s) -1.27 -4.33 0.05; Rh(s) -1.26 3.75 0.03; Rh(s) -3.94 3.76 0.10; Rh(s) -3.99 1.04 0.12"}, "notes_on_the_results": {"doubts": ["It has a ring that lies on the slab, and holds its Rh by only one carbon, so it's well on the way to splitting."]}, "run_times": ["a search for a fragment's poses with the learned potential PET-MAD (147 atoms): 1,726 s on 16 vCPUs (AMD EPYC).", "relaxations with a learned potential, and not DFT (147 atoms): 51 s on one shared H100.", "rev-vdW-DF2 relaxation of a slab, 5 runs (125 to 147 atoms): 209 to 1,630 s each on 16 vCPUs (AMD EPYC, Intel Xeon).", "a run of the DFT code that needed more memory, 3 runs (125 to 147 atoms): 387 to 912 s each on 16 vCPUs (AMD EPYC, Intel Xeon).", "rev-vdW-DF2 single point on a slab, with a search for lower electronic states, 3 runs (125 to 147 atoms): 551 to 1,073 s each on 32 vCPUs (AMD EPYC, Intel Xeon).", "r²SCAN+rVV10 single point on a slab, with a search for lower electronic states, 2 runs (125 to 147 atoms): 561 to 713 s each on 16 vCPUs (AMD EPYC, Intel Xeon).", "optB88-vdW single point on a slab, with a search for lower electronic states, 2 runs (125 to 147 atoms): 151 to 255 s each on 16 vCPUs (AMD EPYC, Intel Xeon).", "RPBE single point on a slab, with a search for lower electronic states, 2 runs (125 to 147 atoms): 285 to 437 s each on 16 vCPUs (Intel Xeon).", "rev-vdW-DF2 single point on a slab, with a search for lower electronic states (125 atoms): 210 s on 16 vCPUs (Intel Xeon).", "rev-vdW-DF2 force constants of an adsorbate by finite differences in the DFT code, 4 runs (147 atoms): 1,249 to 2,402 s each on 16 vCPUs (AMD EPYC, Intel Xeon)."]}